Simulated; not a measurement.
{"fragment": "PF3", "formula": "PF3", "face": "CoSi₂(110)", "about": "Part of a network of reactions for the thermal atomic layer deposition of CoSi2 on itself. The slab was cut from the crystal at rev-vdW-DF2's lattice (a = 5.349 Å), and is 7.6 Å thick, with its lowest 60% of atoms held and Co and Si outermost. In rev-vdW-DF2 its surface energy is 16% above that of the lowest face that was tried, (111), at chemical potentials midway between those of the film's equilibria with its two neighbouring solids. In rev-vdW-DF2's tests of this slab with Cl, CO and an adatom, a finer k-mesh than the energies' moved an energy of adsorption by up to 0.03 eV (1.8%), a wider cell (where the site was the same) by 0.02 eV (1.3%), and more held layers by 0.03 eV (1.8%), where the percentages are of those energies' mean size.", "method": "Plane-wave PAW DFT. rev-vdW-DF2 made the structures and vibrations, from starts that learned potentials proposed, and r²SCAN+rVV10, optB88-vdW and RPBE are single points on those structures. optB88-vdW is close kin to rev-vdW-DF2, so their agreement shows little, and RPBE has no dispersion, so it binds large fragments too weakly. A star marks what is adsorbed. Each fragment is alone in its cell on a clean face, where a film that grows is crowded and rough. Energies are electronic, with no zero-point energy unless they say so. The slab is Co30Si60, with its lowest 54 atoms held, in a cell of 1.21 nm² by 25 Å, with a dipole correction. Its k-mesh is 2×2 shifted for structures and 3×3 shifted for energies, which are extrapolated from a Gaussian smearing of 0.2 eV. Each energy had a search for lower electronic states. rev-vdW-DF2's also tested for a magnet, and the other methods have spin only where it found one. Free molecules and solids were relaxed in rev-vdW-DF2 too, in cells and meshes of their own, and each method has one cutoff for them and the slab. Atoms count as bonded within 1.22 times the sum of their covalent radii plus 0.1 Å, and hollows of different stacking aren't told apart. Wavenumbers are with the slab held still, so by the reduced mass the stretch of a bond to one of its atoms is too low, by up to about half where that atom is much the lighter.", "search": "The learned potential PET-MAD relaxed 112 starts, which were made by docking it at random sites. It then tried 64 changes to the lowest. Another learned potential relaxed 144 more starts. DFT relaxed 4 of the proposed structures.", "known_errors": ["Against 9 binding energies of H, O and small molecules on Ru, Rh and Ir, derived from measurements, the mean absolute error was 0.33 eV (29% of the mean size) in rev-vdW-DF2, 0.49 (43%) in r²SCAN+rVV10, 0.33 (29%) in optB88-vdW and 0.29 (25%) in RPBE. In rev-vdW-DF2, all of them were too strong. RPBE's error is mostly that of NH₃ and two alkanes, which it binds too weakly or not at all. In rev-vdW-DF2, 7 differences between them of over 0.2 eV (0.61 on average) were 25% off, and 100% had the right sign. So rev-vdW-DF2 missed our pass mark (0.2 eV and 25%, with differences under 50% off and 85% right in sign). Trends between faces are barely tested. No measured case had a halogen, a precursor or a large ligand, or was on Mo or a compound.", "A random 75 early fragments were searched again, about three times as hard and from another seed. In rev-vdW-DF2 that found a state over 0.1 eV lower (3% of a mean formation energy) in 6 of them, by at most 0.8 eV. The larger ones among them had had about 50 to 65 starts on PET-MAD, where later ones have 112."], "first_starts_that_became_something_else_on_PET-MAD": {"PF2* + F*": 47, "PF* + 2 F*": 4}, "adsorption_energy_eV": {"reaction": "PF3(g) → PF3*", "rev-vdW-DF2": -1.46, "r²SCAN+rVV10": -1.79, "optB88-vdW": -1.47, "RPBE": -0.94, "range": "0.85 eV, 60% of their mean size (0.33 eV without RPBE)", "signs": "agree"}, "formation_energy_eV": {"reaction": "3 HF(g) + PH3(g) → PF3* + 3 H2(g)", "rev-vdW-DF2": -2.86, "r²SCAN+rVV10": -3.19, "optB88-vdW": -3.01, "RPBE": -1.95, "range": "1.24 eV, 45% of their mean size (0.33 eV without RPBE)", "signs": "agree"}, "desorption": {"about": "Whole, by detailed balance with an ideal gas, assuming that every collision sticks with no barrier, on 15 sites a nm². It may react sooner. The adsorbate's atoms vibrate harmonically on a rigid slab, with imaginary modes and those under 50 cm⁻¹ raised to that, which understates the entropy of what is loosely bound.", "°C": [200, 300, 400], "rev-vdW-DF2_zero_point_change_on_adsorbing_eV": 0.05, "free_energy_of_adsorption_at_10_Pa_eV": {"rev-vdW-DF2": [-0.18, 0.07, 0.32], "r²SCAN+rVV10": [-0.51, -0.26, -0.01], "optB88-vdW": [-0.19, 0.06, 0.31], "RPBE": [0.34, 0.59, 0.84]}, "log10_rate_constant_per_s": {"rev-vdW-DF2": [2.0, 4.5, 6.3], "r²SCAN+rVV10": [-1.5, 1.6, 3.8], "optB88-vdW": [1.9, 4.4, 6.2], "RPBE": [7.6, 9.1, 10.1], "range": [9.1, 7.5, 6.3], "range_without_RPBE": [3.5, 2.9, 2.5]}}, "in_rev-vdW-DF2": {"bonded": "P to 1 Co", "bonds_to_the_slab_Å": {"P2–Co(s)": [2.09]}, "own_bonds_Å": {"F1–P2": 1.58, "P2–F3": 1.58, "P2–F4": 1.58}, "bader_charge_e": -0.07, "bader_charges_e": {"F1": -0.8, "P2": 2.32, "F3": -0.8, "F4": -0.8}, "work_function_eV": {"clean": 5.09, "with_it": 5.27}, "d_band_centre_of_the_bonded_atoms_when_clean_eV": -1.17, "largest_move_of_a_slab_atom_Å": 0.18, "wavenumbers_cm-1": "23 40 53 189 195 200 349 355 485 808 813 816", "structure_Å": "F1 0.00 0.00 2.91; P2 -1.33 -0.56 2.26; F3 -1.42 -1.89 3.10; F4 -2.34 0.30 3.12; Co(s) -1.50 -0.61 0.17"}, "run_times": ["a search for a fragment's poses with the learned potential PET-MAD (94 atoms): 1,124 s on 16 vCPUs (AMD EPYC).", "relaxations with a learned potential, and not DFT (94 atoms): 22 s on one shared H100.", "rev-vdW-DF2 relaxation of a slab, 5 runs (90 to 94 atoms): 25 to 282 s each on 16 vCPUs (AMD EPYC, Intel Xeon).", "rev-vdW-DF2 single point on a slab, with a search for lower electronic states, 3 runs (90 to 94 atoms): 59 to 474 s each on 16 vCPUs (AMD EPYC, Intel Xeon).", "r²SCAN+rVV10 single point on a slab, with a search for lower electronic states, 2 runs (90 to 94 atoms): 132 to 211 s each on 16 vCPUs (AMD EPYC, Intel Xeon).", "optB88-vdW single point on a slab, with a search for lower electronic states, 2 runs (90 to 94 atoms): 102 to 154 s each on 16 vCPUs (Intel Xeon).", "RPBE single point on a slab, with a search for lower electronic states, 2 runs (90 to 94 atoms): 38 to 50 s each on 16 vCPUs (AMD EPYC).", "rev-vdW-DF2 force constants of an adsorbate by finite differences in the DFT code (94 atoms): 308 s on 16 vCPUs (AMD EPYC)."]}